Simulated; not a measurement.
{"formula": "CeRu2Si2", "space_group": "I4/mmm", "property": "the elastic constants, and the bulk, shear and Young's moduli", "method": {"name": "small strains, starting from the crystal as relaxed in r²SCAN", "program": "VASP 6.6.1", "run_in": "r²SCAN", "as_run": ["VASP strained the relaxed crystal, in r²SCAN."], "in_general": "The cell is strained slightly along each independent direction, its atoms are relaxed, and the elastic constants are read from the stresses, in the ground state's own method and magnetic order. The moduli are Hill's means for a dense polycrystal at 0 K. They say how a perfect crystal gives at first, and nothing of when it yields or breaks. Our DFT code, VASP or ABINIT gives the forces and stresses, and our own scripts fit the constants to them. Outside our DFT code they also relax the atoms, and they correct VASP's stress for its cutoff."}, "notes": ["VASP strained the relaxed crystal, in r²SCAN."], "caution": "Some of these results are doubtful; see the notes after them.", "values": {"bulk_modulus_in_GPa": null, "shear_modulus_in_GPa": null, "Young's_modulus_in_GPa": null}, "structure": {"cell": {"a": 4.202, "c": 9.716}, "sites": [["Ce", "2a", 0, 0, 0], ["Ru", "4d", 0, 0.5, 0.25], ["Si", "4e", 0, 0, 0.3645]], "relaxed_in": "r²SCAN", "starting_structure": "a measured one from the Crystallography Open Database"}, "notes_on_the_results": {"notes": ["Stiffness: no reliable result. A strained cell lies 0.7 meV per atom higher than it would if its stress were linear in the strain, so the stresses give no reliable elastic constants. That can happen where a strain lets an open shell's orbitals or spins settle into another state, or where the crystal is near an instability.", "A linear fit to the stresses all the same gives, in GPa, C₁₁ = 263, C₁₂ = 128, C₁₃ = 74.6, C₃₃ = 197, C₄₄ = 80.7, C₆₆ = 127 (atoms relaxed under strains of about 2%, x along a and y in the plane of a and b). Hill's mean of those gives a bulk modulus of 139 GPa and a shear modulus of 85.0 GPa. These numbers may be far off, and don't count as results."]}, "run_times": {"this_calculation": ["The learned potential PET-OMat, finite-difference Hessian to precondition DFT's relaxation, 5 runs (5 atoms): 11 to 12 s each on 4 vCPUs (Intel Xeon), summing to 59 s.", "VASP, r²SCAN relaxation in a fixed cell for the elastic constants, 5 runs (5 atoms, 16×16×16 k-mesh, spin-polarised): from 12 min (2 steps) to 1.9 h (3 steps) on 32 vCPUs, summing to 4.4 h.", "Together these used 141 vCPU-hours."]}}